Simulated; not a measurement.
{"title": "Zn(C₂H₅)₂(g) → ZnC₂H₅* + C₂H₅*, at a threefold atom at the trench's edge and the dimer atom that it bears (bare Ga and bare As) on GaAs(001)-β2(2×4)", "sort": "dissociative adsorption", "process": "epitaxy on GaAs from the vapour, or its doping, pretreatment or contamination", "equation": "Zn(C₂H₅)₂(g) → ZnC₂H₅* + C₂H₅*", "surface": "GaAs(001)-β2(2×4): two As dimers on top and one in a trench. It is clean. The site is a threefold atom at the trench's edge and the dimer atom that it bears (Ga and As), which are bare. In the equation, * marks a group on the surface.", "molecules": ["diethylzinc"], "series": [{"series": "dissociative adsorption, as the reaction changes (crystal: GaAs; face: (001)-β2(2×4); cover of the other sites: none; at a threefold atom at the trench's edge and the dimer atom that it bears (bare Ga and bare As))", "what_changes": "the reaction", "here": "Zn(C₂H₅)₂(g) → ZnC₂H₅* + C₂H₅*"}, {"series": "dissociative adsorption, as the site changes (reaction: Zn(C₂H₅)₂(g) → ZnC₂H₅* + C₂H₅*; crystal: GaAs; face: (001)-β2(2×4); cover of the other sites: none)", "what_changes": "the site", "here": "at a threefold atom at the trench's edge and the dimer atom that it bears (bare Ga and bare As)"}, {"series": "dissociative adsorption, as the crystal changes (reaction: Zn(C₂H₅)₂(g) → ZnC₂H₅* + C₂H₅*; face: (001)-β2(2×4); cover of the other sites: none; site: a threefold atom at the trench's edge and the dimer atom that it bears)", "what_changes": "the crystal", "here": "GaAs, at a threefold atom at the trench's edge and the dimer atom that it bears (bare Ga and bare As)"}], "method": {"slab": "The slab has 7 atomic layers, and was built at the bulk's r²SCAN+rVV10 lattice constants. Its lowest two layers are held, as is the underside's ending of H on three dangling bonds in four. The top's reconstruction and cover were chosen, and weren't tested against others. For this record DFT relaxed all but the 56 held atoms of the slab's 124 (Ga₄₄As₅₆H₂₄), in a periodic cell of 15.97 by 15.97 Å at 90° (2.55 nm²) that is 27.5 Å high.", "dft": "Plane-wave PAW DFT in our DFT code, with a cutoff of 510 eV (around which the plane waves fade out), the single k-point (0.25, 0.25), Gaussian smearing of 0.02 eV and a dipole correction. Each gas is one molecule in a box, at the same cutoff. Structures were converged on r²SCAN+rVV10's own forces, to 0.03 eV/Å unless a doubt says otherwise, by our optimiser, in which a learned potential only chooses the next point. Each energy is then a single point with a search for lower electronic states, magnetic ones included. The values in HSE06-D3(BJ), rev-vdW-DF2, RPBE and ωB97M-V are such single points on r²SCAN+rVV10's structures, and not those methods' own minima or saddles. RPBE has no dispersion term, so can put a state that dispersion binds, as it does a large adsorbed molecule, far too high.", "search": "Paths were searched with the potential PET-MAD (PET-MAD-S 1.6, learned from r²SCAN without spin), with D3(BJ) added. From 2 choices of reacting atoms it relaxed 130 poses with the bonds half made, tried to climb from 18 of them to saddles, and drove the bonds from 10 other starts, and found 5 paths, repeats included. The choices were of these sorts: ZnC₂H₅ goes to the Ga atom and C₂H₅ to the As atom; ZnC₂H₅ goes to the As atom and C₂H₅ to the Ga atom. One of the lowest paths was then tried in DFT. A lower path, or another reaction altogether, may exist. Any barrier between the gas and the path's start wasn't searched for in DFT.", "warnings": "The optimiser's points go through the program's interface for dynamics, which can warn of a trajectory's energy whenever the search jumps to an unrelated structure. A real change of electronic state at a given structure shows against its single point, and is then listed as a doubt."}, "known_errors": ["This sort of step missed our check against measurements. Against 3 measured activation energies of hydrides' and HCl's sticking on Si(001) and Ge(001), with zero-point terms added and the lowest of our mechanisms for each, r²SCAN+rVV10 was off by 0.33 eV on average (98% of their mean size), and too low in each. On the same structures the error was 0.26 eV (77%) in HSE06-D3(BJ), 0.21 eV (62%) in rev-vdW-DF2, 0.19 eV (57%) in RPBE. An apparent activation energy of sticking is only a rough measure of the saddle's energy from the gas.", "In 94 random steps of this kind, a second search with two to four times the tries found a path more than 0.1 eV lower, or one with no barrier, in 6, where barriers averaged 1.0 eV. Six slower ones hadn't ended, and neither search can find a mechanism that wasn't among its routes.", "On our structures, mostly of non-metals, VASP's single points repeated 133 of r²SCAN+rVV10's barriers to 0.008 eV on average (1% of their mean size), and 159 reaction energies to 0.012 eV (1%). A finer k-mesh moved such values by under 0.01 eV on average (under 1%), and by 0.17 eV at most.", "Energies are electronic ones, extrapolated to no smearing, with no zero-point, thermal or entropy terms and no spin–orbit coupling. They hold for this slab and coverage, and the slab's size wasn't varied for this case."], "reacting_bonds": {"site_and_mechanism": "ZnC₂H₅ goes to the As atom and C₂H₅ to the Ga atom", "bonds_to_form": ["Zn125–As4", "C126–Ga14"], "bonds_to_break": ["Zn125–C126"]}, "outcome": "No barrier was found along this path. DFT followed it downhill to the reacted state. It starts 0.19 eV below the reactants apart, with the gas's nearest atom 3.5 Å from one of the surface's. The gas can also stay whole, as the adsorbed complex, and the barrier from that is unknown.", "values": [{"quantity": "barrier from the path's start to its end", "definition": "No saddle was found, in r²SCAN+rVV10. The other methods didn't test that.", "eV": {"r²SCAN+rVV10": 0.0}}, {"quantity": "adsorption energy", "definition": "The energy of the adsorbed complex less that of the reactants apart. It's negative where the gas binds, before it reacts. Only places near the reacting sites were searched.", "eV": {"r²SCAN+rVV10": -1.07, "HSE06-D3(BJ)": -1.27, "rev-vdW-DF2": -0.78, "RPBE": 0.35, "ωB97M-V": -1.09}, "agreement": "The slab's 4 methods with dispersion agree on the sign, and span 0.49 eV, or 46% of r²SCAN+rVV10's value. RPBE, without dispersion, has the opposite sign to r²SCAN+rVV10."}, {"quantity": "reaction energy", "definition": "The energy of the path's end less that of the reactants apart. It's negative where the step releases energy. The product is the minimum in which this path ends, and may not be the lowest.", "eV": {"r²SCAN+rVV10": -1.59, "HSE06-D3(BJ)": -1.81, "rev-vdW-DF2": -1.31, "RPBE": -0.64, "ωB97M-V": -1.69}, "agreement": "The slab's 4 methods with dispersion agree on the sign, and span 0.50 eV, or 31% of r²SCAN+rVV10's value. RPBE, without dispersion, has the same sign as r²SCAN+rVV10."}, {"quantity": "reaction energy to the lowest product found", "definition": "The same equation's energy, to the lowest product of a separate search over sites and conformers, which a learned potential proposed and DFT relaxed. No path to that product was calculated. This case's series take this value. Its route or site, before it relaxed: ZnC₂H₅ goes to the As atom and C₂H₅ to the Ga atom. In it As4 is bonded to Zn125, Ga13, As6 and Ga14; Ga14 is bonded to C126, As31, As27 and As4; Zn125 is bonded to C133 and As4; C126 is bonded to H131, H132, C127 and Ga14. It's the lower of the two in r²SCAN+rVV10, but in RPBE the product of the plain reaction energy lies lower.", "eV": {"r²SCAN+rVV10": -1.65, "HSE06-D3(BJ)": -1.88, "rev-vdW-DF2": -1.36, "RPBE": -0.54, "ωB97M-V": -1.74}, "agreement": "The slab's 4 methods with dispersion agree on the sign, and span 0.52 eV, or 32% of r²SCAN+rVV10's value. RPBE, without dispersion, has the same sign as r²SCAN+rVV10."}], "states": {"about": "All of these are r²SCAN+rVV10's, unless a key names another method. An atom's number is its place in the cell, and a bonded neighbour is any atom within about 1.3 times the sum of the covalent radii, which at a saddle can be a mere contact. Energies count from the surface before the step, with any arriving gas far away. Bader's charges are left out where their basins were doubtful, and on a slab with covalent bonds between like atoms, where their signs can mislead. Löwdin's are on another scale, and are too positive by the electrons that their orbitals miss, as their mean shows. A slab's gap and edges are those of the whole thin slab at its k-points, surface states and underside included, so they aren't the material's own. Those points omit Γ, so they can overstate even the slab's gap, and serve only to compare states. Where a molecule has no bound empty level, its LUMO is a state of its box. The dipole is the whole cell's, and is positive where its positive end is on top.", "in_order": [{"state": "the surface before the step", "is": "a minimum", "bonded_neighbours_Å": {"As4": "Ga14 2.39, Ga13 2.52, As6 2.51", "Ga14": "As4 2.39, As31 2.41, As27 2.46"}, "loewdin_charges_e": {"As4": -0.03, "Ga14": 0.23, "mean of all atoms": 0.03}, "gap_eV": {"r²SCAN+rVV10": 1.57, "HSE06-D3(BJ)": 2.01}, "band_edges_from_the_vacuum_eV": {"r²SCAN+rVV10": {"highest_filled": -5.35, "lowest_empty": -3.77}, "HSE06-D3(BJ)": {"highest_filled": -5.56, "lowest_empty": -3.55}}, "dipole_e_Å": -0.84}, {"state": "the arriving gas", "is": "a molecule of ZnC₄H₁₀", "lengths_Å": {"Zn125–C126": 1.93}, "bonded_neighbours_Å": {"Zn125": "C133 1.93, C126 1.93", "C126": "H132 1.10, H131 1.10, C127 1.53, Zn125 1.93"}, "loewdin_charges_e": {"Zn125": 1.12, "C126": -0.78, "mean of all atoms": 0.04}, "homo_lumo_gap_eV": {"r²SCAN+rVV10": 5.11, "HSE06-D3(BJ)": 5.47}}, {"state": "the adsorbed complex", "is": "a minimum off the path, the lowest that was found with the gas whole, which may lie at another site", "energy_eV": -1.07, "lengths_Å": {"Zn125–C126": 1.96, "Zn125–As28": 2.66, "H139–Ga11": 2.13}, "bonded_neighbours_Å": {"Ga11": "As2 2.41, As23 2.44, As27 2.49", "As28": "Ga41 2.48, Ga44 2.49, As24 2.52, Zn125 2.66", "Zn125": "C126 1.96, C133 2.01, As28 2.66", "C126": "H132 1.09, H131 1.10, C127 1.53, Zn125 1.96", "H139": "C133 1.11"}, "loewdin_charges_e": {"Ga11": 0.25, "As28": -0.23, "Zn125": 1.2, "C126": -0.76, "H139": 0.16, "mean of all atoms": 0.03}, "gap_eV": {"r²SCAN+rVV10": 1.61, "HSE06-D3(BJ)": 2.05}, "dipole_e_Å": -0.78, "other_bonds_since_the_reactants": "As28–Zn125 formed"}, {"state": "the path's start", "is": "no minimum, but the point from which DFT's free relaxation began, as the potential's search placed it", "energy_eV": -0.19, "lengths_Å": {"Zn125–As4": 4.36, "C126–Ga14": 4.57, "Zn125–C126": 1.93}}, {"state": "the path's end", "is": "a minimum", "energy_eV": -1.59, "lengths_Å": {"Zn125–As4": 2.34, "C126–Ga14": 1.98, "Zn125–C126": 4.19}, "bonded_neighbours_Å": {"As4": "Zn125 2.34, Ga13 2.49, Ga14 2.50, As6 2.50", "Ga14": "C126 1.98, As31 2.46, As4 2.50, As27 2.50", "Zn125": "C133 1.93, As4 2.34", "C126": "H132 1.09, H131 1.10, C127 1.52, Ga14 1.98"}, "loewdin_charges_e": {"As4": -0.31, "Ga14": 0.28, "Zn125": 1.09, "C126": -0.51, "mean of all atoms": 0.03}, "gap_eV": {"r²SCAN+rVV10": 1.56, "HSE06-D3(BJ)": 2.0}, "dipole_e_Å": -0.33}]}, "structures": {"about": "Positions in Å of the reacting groups and the atoms that hold them, with the vacuum along +z. The slab is periodic in its plane, so two bonded atoms may be printed a cell apart. The minima and saddles are r²SCAN+rVV10's.", "the path's start": "As4 8.04 6.72 15.62; As6 8.03 9.23 15.64; Ga13 6.09 6.19 14.11; Ga14 9.49 6.13 13.82; As27 10.09 3.98 12.78; As31 10.15 7.99 12.43; Zn125 10.84 5.18 18.59; C126 12.12 6.20 17.55; C127 12.54 7.50 18.25; H128 13.31 8.04 17.69; H129 11.69 8.19 18.37; H130 12.94 7.32 19.25; H131 13.00 5.57 17.38; H132 11.72 6.42 16.55; C133 9.69 4.18 19.77; C134 10.34 2.92 20.34; H135 9.68 2.41 21.05; H136 10.59 2.19 19.56; H137 11.27 3.13 20.87; H138 9.41 4.85 20.58; H139 8.76 3.93 19.25", "the path's end": "As4 8.04 6.79 15.26; As6 8.03 9.27 15.60; Ga13 5.97 6.17 14.02; Ga14 10.15 6.12 14.09; As27 10.08 4.00 12.77; As31 10.14 7.95 12.44; Zn125 8.11 6.01 17.46; C126 11.71 6.16 15.31; C127 11.82 7.47 16.08; H128 12.68 7.46 16.76; H129 11.95 8.32 15.41; H130 10.93 7.66 16.69; H131 11.62 5.30 15.98; H132 12.60 5.98 14.70; C133 8.34 5.24 19.21; C134 9.60 4.37 19.31; H135 9.72 3.94 20.31; H136 9.58 3.54 18.60; H137 10.51 4.95 19.10; H138 8.37 6.05 19.95; H139 7.45 4.65 19.44"}, "run_times": ["relaxations with the learned potential PET-MAD and D3(BJ) (124 atoms): 31 s on 8 vCPUs (AMD EPYC).", "search for the step's paths with the learned potential PET-MAD and D3(BJ) (139 atoms): 2,031 s on 16 vCPUs (AMD EPYC).", "r²SCAN+rVV10 relaxation in our DFT code, with the learned potential PET-MAD choosing the steps, 7 runs (124 to 139 atoms): 123 to 2,560 s each on 16 vCPUs (AMD EPYC, Intel Xeon).", "r²SCAN+rVV10 single point in our DFT code, with a search for lower electronic states, 9 runs (124 to 139 atoms): 259 to 833 s each on 16 vCPUs (AMD EPYC, AMD EPYC 9755, Intel Xeon, Intel Xeon 6975P-C).", "r²SCAN+rVV10 relaxation of a molecule in our DFT code, with the learned potential PET-MAD choosing the steps (15 atoms): 31 s on 8 vCPUs (AMD EPYC).", "r²SCAN+rVV10 single point of a molecule in our DFT code, with a search for lower electronic states (15 atoms): 25 s on 8 vCPUs (AMD EPYC).", "r²SCAN+rVV10 search for saddles and their ends in our DFT code, with the learned potential PET-MAD choosing the steps (139 atoms): 11,887 s on 16 vCPUs (Intel Xeon).", "search for the lowest product with the learned potential PET-MAD and D3(BJ) (139 atoms): 720 s on 16 vCPUs (AMD EPYC).", "rev-vdW-DF2 single point in our DFT code, with a search for lower electronic states, 2 runs (124 to 139 atoms): 261 to 408 s each on 16 vCPUs (AMD EPYC, AMD EPYC 9755).", "RPBE single point in our DFT code, with a search for lower electronic states, 2 runs (124 to 139 atoms): 142 to 351 s each on 16 vCPUs (AMD EPYC, AMD EPYC 9755).", "HSE06-D3(BJ) single point in our DFT code, with a search for lower electronic states (139 atoms): 44 s on one H100.", "ωB97M-V single point in our DFT code, with a search for lower electronic states (139 atoms): 134 s on one H100.", "rev-vdW-DF2 single point of a molecule in our DFT code, with a search for lower electronic states (15 atoms): 20 s on 8 vCPUs (AMD EPYC).", "RPBE single point of a molecule in our DFT code, with a search for lower electronic states (15 atoms): 10 s on 8 vCPUs (AMD EPYC).", "HSE06-D3(BJ) single point of a molecule in our DFT code, with a search for lower electronic states (15 atoms): 30 s on 8 vCPUs (AMD EPYC).", "ωB97M-V single point of a molecule in our DFT code, with a search for lower electronic states (15 atoms): 63 s on 8 vCPUs (AMD EPYC).", "a run of our DFT code that needed more memory, 2 runs (124 atoms): 432 to 1,515 s each on 16 vCPUs (AMD EPYC, Intel Xeon).", "HSE06-D3(BJ) single point in our DFT code, with a search for lower electronic states (124 atoms): 2,508 s on 32 vCPUs (Intel Xeon).", "ωB97M-V single point in our DFT code, with a search for lower electronic states (124 atoms): 3,256 s on 32 vCPUs (AMD EPYC).", "rev-vdW-DF2 single points on 2 structures in our DFT code, with a search for lower electronic states (139 atoms): 816 s on 16 vCPUs (Intel Xeon).", "RPBE single points on 2 structures in our DFT code, with a search for lower electronic states (139 atoms): 658 s on 16 vCPUs (Intel Xeon).", "HSE06-D3(BJ) single points on 2 structures in our DFT code, with a search for lower electronic states (139 atoms): 93 s on one H100.", "ωB97M-V single points on 2 structures in our DFT code, with a search for lower electronic states (139 atoms): 255 s on one H100.", "r²SCAN+rVV10 force constants by finite differences in our DFT code, 3 runs (124 to 139 atoms): 2,214 to 3,255 s each on 16 vCPUs (AMD EPYC, Intel Xeon).", "r²SCAN+rVV10 force constants by finite differences in our DFT code (15 atoms): 206 s on 8 vCPUs (AMD EPYC)."]}